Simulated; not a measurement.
{"formula": "CaCeNb2O8", "space_group": "I-4", "property": "effective masses", "method": {"name": "r²SCAN without spin–orbit coupling or phonons, as the bare bands' conductivity masses, averaged over each edge's carriers at 300 K", "program": "The DFT code and BoltzTraP2 26.3.1"}, "notes": ["A carrier's mass is the harmonic mean over directions.", "The distance to the next band is the least at one k-point, among the states within 0.1 eV of the edge.", "Values are capped at 50 mₑ. A heavier mass is only rough, and the interpolation's noise can make it far too light.", "Coordinates of k are in the reciprocal axes of the conventional cell.", "The remaining notes are on the crystal's structure and ground state.", "The gap in r²SCAN is typically 20 to 30% too narrow, by our tests."], "caution": "Some of these results are doubtful; see the notes after them.", "structure": {"cell": {"a": 5.241, "c": 11.044}, "sites": [["Ca", "2a", 0, 0, 0], ["Ce", "2c", 0, 0.5, 0.25], ["Nb", "2b", 0, 0, 0.5], ["Nb", "2d", 0, 0.5, 0.75], ["O", "8g", 0.1731, 0.2445, 0.4073], ["O", "8g", 0.1817, 0.7461, 0.8379]], "relaxed_in": "r²SCAN", "starting_structure": "a calculated one from the Alexandria database"}, "values": {"electron_mass_mₑ": "over 50", "electron_masses_by_direction_mₑ": {"in the ab plane": "over 50", "along c": "over 50"}, "electron_density_of_states_mass_mₑ": "over 50", "conduction_bottom_at": "near k = (0.23, 0.36, 1)", "distance_to_the_next_conduction_band_eV": 0.0, "hole_mass_mₑ": 2.4, "hole_masses_by_direction_mₑ": {"in the ab plane": 2.7, "along c": 2.0}, "hole_density_of_states_mass_mₑ": 5.6, "effective_density_of_valence_states_at_300_K_per_cm3": 3.3e+20, "valence_top_at": "near k = (0.33, 0.06, 1)", "distance_to_the_next_valence_band_eV": 0.0}, "ground_state": {"method": "r²SCAN", "program": "dft", "energy_above_hull_meV_per_atom": 23, "magnetic_order": "none"}, "notes_on_the_results": {"notes": ["Electrons, whose edge lies at a point near k = (0.23, 0.36, 1): 63 mₑ in the ab plane and 350 along c, with a harmonic mean of 86. Their density-of-states mass, with all bands and valleys, is 61 mₑ. At the edge's own wavevector, the next band lies 0.03 eV higher. Among the states within 0.1 eV of the edge, that vertical distance falls to zero.", "HSE06 puts the conduction bottom at zone-boundary point k = (0.5, 0, 0.5), so the electrons' masses may differ from these.", "The conduction band may be cerium's 4f, which r²SCAN misplaces."], "on_the_method": {"known_error": "We have no test on bands as narrow as its electrons', whose masses depend strongly on the functional, and whose real carriers often hop as small polarons."}}, "run_times": {"this_property": ["r²SCAN single point with band energies, 3 runs (12 atoms, 75 k-points): from 9 s (bands at 2 k-points) to 39 s (bands at 109 k-points) on 4 vCPUs (Intel Xeon), summing to 69 s.", "r²SCAN single point with band energies, 3 runs (12 atoms, 75 k-points): from 22 s (bands at 320 k-points) to 35 s (bands at 288 k-points) on 16 vCPUs (Intel Xeon), summing to 89 s.", "BoltzTraP2, band interpolation and Boltzmann transport (12 atoms, 11 bands, 424 irreducible k-points): 9 s on 4 vCPUs (Intel Xeon).", "Together these used 29 vCPU-minutes."]}}